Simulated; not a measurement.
{"formula": "Ba2Ta6O15(TeO3)2", "space_group": "C2/m", "property": "barrier to an ion's migration", "of": {"ion": "Ba", "charge": 2, "mechanism": "vacancy", "path": "the easiest"}, "method": {"name": "r²SCAN in a supercell, on paths from nudged elastic bands in the learned potential PET-MAD", "program": "The DFT code, with UPET 0.3.1 and ASE 3.30 for the paths", "known_error": "For doubly charged ions in crystals without moments we have compared only four barriers with measurements, which plain r²SCAN missed by 0.1 to 0.3 eV, three of them too low; the highest of those barriers is about 2.7 eV."}, "notes": ["The barrier is the least energy, above the lowest form of one isolated vacancy, at which the hops that were found join into an endless path. The energy to make the vacancy, its binding to other defects, and zero-point motion are left out.", "The supercell has 93 atoms and repeats every 9.6 Å, with the crystal's lattice held. The vacancy is made by removing Ba²⁺, against a uniform background charge, so no polaron goes with it.", "The potential's own figures and the size corrections come from structures that the learned potential PET-MAD relaxed and DFT didn't. The potential was trained on r²SCAN, and has no notion of charge.", "Each energy has its own size correction, for the strain between the defect and its periodic copies, which the potential finds in a cell of 279 atoms. By a sum over point charges, the charge's interaction with its copies makes the barrier too high by about 1.1 eV divided by the static permittivity, which wasn't calculated.", "The search follows a limited number of forms and hops, and can miss a lower path.", "Fixed settings of the search for hops, unless a run says otherwise: BFGS relaxes the defect's forms to 0.015 eV/Å or for 150 steps, whichever comes first. Each hop is first relaxed halfway along, in up to 5 of the roomiest ways past the atoms in between. Only hops that may bear on a barrier, and a few more, get a band, by one of those ways. Another way gets one only if its middle lies below that band's top, so a lower way can be missed. A band starts with 5 to 9 images between its ends, and has springs of 1 eV/Å² and the improved tangent. FIRE moves it to 0.3 eV/Å or for 25 steps, and then, with its top image climbing and looser limits for the others, to 0.04 eV/Å or for 80 steps. A band that passes a resting place is split there. A top image that hasn't settled is then moved on its own, by BFGS. A hop is given up if its ends relax to other places, if over 0.12 eV/Å is left on its top image, or if an atom jumps over 2.2 Å between images. In a larger cell BFGS relaxes each form and saddle to 0.01 eV/Å or for 110 steps, with a saddle kept from moving along its unstable mode, or along its band if none is found. It counts as lost there if its fastest atom's distance to one of its 4 nearest neighbours changes by over 0.3 Å. Any band still running 120 minutes into the search is stopped, and so is any relaxation at 180 minutes.", "Fixed settings of the denser bands in PET-MAD: up to 12 hops that still have no saddle, and may decide the easiest path or the barrier that was asked for, get such bands from two starts, and keep the lower. Those have 7 to 35 images between their ends, whatever number the run has set, and springs of 5 eV/Å². FIRE moves them whole for up to 250 steps, and only then do their top images climb, by BFGS. They are given up 220 minutes into the search, and in this potential the search's other two limits on time are 180 minutes longer than usual.", "Fixed settings of DFT's correction of a hop: it takes up to 10 quasi-Newton steps, which start from the potential's force constants and move no atom over 0.2 Å. They end once the next is predicted to change the energy by under 0.02 eV, or 0.06 after the last that is allowed, and that change is added. A saddle whose first forces reach 0.15 eV/Å (rms) is also tested by a step off it, if any step is left.", "The values leave out spin–orbit coupling.", "The remaining notes are on the crystal's structure and ground state.", "In a wide-gap oxide of Ti, V, Nb, Ta, Mo or W, the gap in r²SCAN is typically 0 to 15% below the measured edge of absorption, by our tests."], "structure": {"cell": {"a": 16.751, "b": 5.694, "c": 9.613, "beta": 96.77}, "sites": [["Ba", "4i", 0.1372, 0, 0.5283], ["Ta", "4i", 0.0996, 0, 0.9192], ["Ta", "4i", 0.3236, 0, 0.8264], ["Ta", "4i", 0.4793, 0, 0.3355], ["Te", "4i", 0.2748, 0, 0.2481], ["O", "2a", 0, 0, 0], ["O", "4h", 0, 0.2791, 0.5], ["O", "4i", 0.2093, 0, 0.8479], ["O", "4i", 0.358, 0, 0.3975], ["O", "4i", 0.4181, 0, 0.721], ["O", "8j", 0.066, 0.2412, 0.7792], ["O", "8j", 0.1454, 0.2487, 0.0536], ["O", "8j", 0.218, 0.2404, 0.3307]], "relaxed_in": "r²SCAN", "starting_structure": "a measured one from the Crystallography Open Database"}, "values": {"barrier_eV": 2.79, "path_crosses_the_crystal": "along b", "hops_calculated_in_DFT": [{"between": "two Ba sites", "length_Å": 4.81, "saddle_above_the_lowest_form_eV": 2.79}], "neighbours_of_the_moving_ion": {"at_the_limiting_saddle": "4 O at 2.45 to 2.60 Å, 2 more O at 3.13 Å and 2 Te at 3.36 Å", "nearest_other_atom_there": "O at 3.38 Å", "nearest_O_there_had_they_not_moved": "1.64 to 2.60 Å", "nearest_O_when_it_is_on_its_lattice_site": "11 at 2.78 to 3.17 Å"}, "size_correction_in_the_barrier_eV": -0.13, "by_the_learned_potential_alone": {"barrier_eV": 2.53, "energies_along_the_limiting_hop_without_size_correction_eV": [0.0, 0.14, 0.68, 1.48, 2.24, 2.65, 2.28, 1.6, 0.78, 0.17, 0.01], "limiting_hop_bows_by_Å": 0.2}}, "ground_state": {"method": "r²SCAN", "program": "dft", "energy_above_hull_meV_per_atom": 0, "magnetic_order": "none"}, "notes_on_the_results": {"notes": ["On the potential's vacancy and saddle, r²SCAN found forces of 0.12 eV/Å (rms). Relaxing them in r²SCAN moved atoms by up to 0.06 Å. That took 1 step for the vacancy and 1 step for the saddle.", "Of 3 candidate hops, the potential has a finished band for each. With no correction for the cell's size, it has the limiting hop's top at 2.65 eV. The lowest hops that this calculation left to the potential are one of 4.56 Å in the ac plane, with its top at 4.24 eV; one of 5.69 Å along b, at 5.98 eV by a path that bows 3.0 Å.", "By the potential alone, on structures that it relaxed and with its size corrections, joining hops into one network in the ab plane takes 1.6 eV more than its own easiest path.", "No barrier is given for all three directions, since Ba's sites don't join up in all three directions by hops of up to 7.1 Å, the longest that the search follows in so small a supercell.", "In the supercell the potential has 2.65 eV for the saddle that limits its own easiest path, and on the same structures, with no atom moved, a second potential, PET-OMat, has 2.41 eV."]}, "run_times": {"this_property": ["The learned potential PET-MAD, relaxations and nudged elastic bands for a vacancy's hops, then single points of the smaller cell in PET-OMat (92 atoms, at least 3 paths, minima and saddles relaxed again with 278 atoms): 21 min on 16 vCPUs (AMD EPYC).", "The learned potential PET-MAD, finite-difference Hessian to precondition DFT's steps, 2 runs (92 atoms): 2.1 to 2.2 min each on 4 vCPUs (AMD EPYC).", "r²SCAN single point, 4 runs (92 atoms, 1 k-point, charged cell): 60 to 68 s each on 4 vCPUs (Intel Xeon), summing to 4.2 min.", "Together these used 6.1 vCPU-hours."]}}